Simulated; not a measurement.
{"material": "amorphous Hf₀.₆Si₀.₄O₂ on monolayer WSe₂", "family": "amorphous insulators on monolayer channels", "design": {"channel": "WSe2", "host": "Hf", "guest": "Si", "share": 0.4, "nitrogen": 0}, "what": "one periodic stack of amorphous Hf₀.₆Si₀.₄O₂ and monolayer WSe₂, with two interfaces", "formula": "Hf25W12H8O88Se24Si17", "method": "A stack is periodic, with one perfect trigonal prismatic sheet of 12 formula units between the two faces of a film of the insulator. The film was melted and quenched alone by the learned potential PET-MAD, with every mass set to 25 u, and four hydrogens on each face, which extra anions balance (two H₂O in an oxide). Restraints kept it within 21 Å, the anions apart, and each hydrogen on an anion near its face. That potential, with D3's dispersion, laid the sheet on the film and set the stack's height. Then r²SCAN+rVV10 relaxed its atoms for up to about eight steps at Γ, and r²SCAN at one other k-point lined up the sheet and the film's middle by the potentials at their atoms. The insulator's edges are medians over 6 cells of the glass alone, which PET-MAD quenched and r²SCAN relaxed. They are from PBE0 with 1/ε∞ of exact exchange, in one snapshot of PET-MAD's zero-point and 300 K vibrations. The sheet is cut from the 2H crystal, as r²SCAN+rVV10 relaxes that. Its edges are the free sheet's in HSE06, each moved as spin–orbit coupling moves r²SCAN's. The code is our DFT code, but for the crystal, the spin–orbit shifts and the glass's ε∞, which are VASP's.", "check_against_measurements": {"summary": "This method failed its check, against 20 barriers for holes by photoemission on MoS₂ and WS₂ of one or more layers. A change of insulator was 1.31 eV off (root mean square), where 0.5 was allowed and predicting no change gives 1.28. The values were 1.0 eV off, and the worst, one each of TiO₂ and ZnO, 2.5 eV. Three changes of channel on silica were 0.95 eV off, against 0.57. Six conduction edges by internal photoemission were from 0.4 eV too low to 1.4 eV too high. These figures are from before hydrogen was tethered to the anions in the melt. The channel's gap, which the barrier for electrons subtracts, is unchecked, as are the density, the permittivity and the bonds.", "properties": {}}, "caveats": ["The barriers rest on the dipoles of the film's faces, which the potential and the assumed amount of hydrogen set, and the standard errors leave that out. The potential feels no long-range field, and nothing keeps a film unpolarised. So a stack's barriers are for the film's middle, between faces whose own can differ by 2 eV. An insulator that is grown on a sheet may meet it quite differently, and its screening of the sheet's gap isn't included.", "A stack has a gap if r²SCAN gives it over 0.3 eV at its one k-point. The others are averaged in, and the mean is unsound if they are the majority.", "By our own rule, a cell is partly crystallised if its cations' strongest Bragg peak is over half a perfect crystal's. Glassy ones have 0.15 to 0.4 of it, and some lie between.", "The hybrid's gaps of these glasses can miss those of real films by about 2 eV either way. Silica's is 9.9 eV against a measured 8.9 (Afanas'ev and Stesmans, 2000).", "The quick quench leaves defects in some films, such as molecules of water, or silicon with under four anions."], "this_stack": {"electron_barrier_ev": 1.574, "hole_barrier_ev": 4.04, "r2scan_gap_at_one_k_point_ev": 2.292}, "mean_of_all_stacks": {"electron_barrier_ev": 1.664, "hole_barrier_ev": 3.944, "percent_with_a_gap": 100.0}, "partly_crystallised": false, "strongest_bragg_peak_of_the_cations": 0.212, "closest_pair_across_without_hydrogen": {"atoms": "Se–O", "angstrom": 3.09}, "hydrogens_on_no_anion": 0, "oxygens_with_two_or_more_hydrogens": 2, "silicons_with_under_four_anions": 0, "quench_ps": 14.1, "structure_from_learned_potential": {"lattice_angstrom": [[11.424, 0.0, 0.0], [-5.712, 9.894, 0.0], [0.0, 0.0, 24.644]], "sites_fractional": [["W", 0.1266, 0.6618, 0.0641], ["Se", 0.7933, 0.3298, 0.9965], ["Se", 0.7931, 0.3276, 0.1322], ["W", 0.2944, 0.9967, 0.0642], ["Se", 0.9592, 0.6617, 0.9981], ["Se", 0.9608, 0.6622, 0.1322], ["W", 0.1269, 0.1629, 0.0647], ["Se", 0.7946, 0.8291, 0.9974], ["Se", 0.7939, 0.8298, 0.1326], ["W", 0.2929, 0.4949, 0.0638], ["Se", 0.9605, 0.162, 0.9968], ["Se", 0.96, 0.1629, 0.132], ["W", 0.4611, 0.8299, 0.0635], ["Se", 0.1266, 0.4958, 0.9963], ["Se", 0.1261, 0.4948, 0.1307], ["W", 0.4607, 0.329, 0.0646], ["Se", 0.1263, 0.9958, 0.9979], ["Se", 0.1282, 0.9967, 0.1322], ["W", 0.6281, 0.6631, 0.0649], ["Se", 0.2941, 0.3284, 0.9968], ["Se", 0.294, 0.3299, 0.1318], ["W", 0.7937, 0.9958, 0.0645], ["Se", 0.4612, 0.6618, 0.9967], ["Se", 0.4596, 0.6626, 0.1307], ["W", 0.6273, 0.1626, 0.0641], ["Se", 0.293, 0.8292, 0.9965], ["Se", 0.2947, 0.8295, 0.1309], ["W", 0.7932, 0.4948, 0.0652], ["Se", 0.4606, 0.1628, 0.9966], ["Se", 0.4605, 0.1622, 0.1317], ["W", 0.9602, 0.8294, 0.0653], ["Se", 0.6283, 0.4967, 0.998], ["Se", 0.6263, 0.4953, 0.1325], ["W", 0.9592, 0.3285, 0.0639], ["Se", 0.6284, 0.9965, 0.9964], ["Se", 0.6263, 0.9954, 0.1313], ["Hf", 0.8487, 0.5736, 0.5508], ["Hf", 0.8134, 0.7207, 0.6457], ["Si", 0.8124, 0.8347, 0.7524], ["O", 0.0518, 0.1512, 0.8593], ["Si", 0.6216, 0.1304, 0.5176], ["O", 0.2828, 0.0112, 0.2915], ["O", 0.9746, 0.832, 0.8925], ["O", 0.6863, 0.8622, 0.747], ["O", 0.3838, 0.1554, 0.4089], ["O", 0.7114, 0.8073, 0.6219], ["O", 0.2154, 0.1576, 0.4822], ["Hf", 0.6175, 0.8874, 0.6588], ["Hf", 0.2169, 0.329, 0.4682], ["Hf", 0.1106, 0.7605, 0.6396], ["O", 0.1037, 0.7094, 0.878], ["O", 0.2761, 0.8361, 0.6933], ["O", 0.8157, 0.302, 0.2994], ["O", 0.0724, 0.3026, 0.7605], ["O", 0.3891, 0.4693, 0.5], ["O", 0.6459, 0.2005, 0.5767], ["O", 0.2327, 0.0044, 0.8796], ["O", 0.186, 0.9184, 0.4498], ["O", 0.91, 0.6886, 0.4797], ["Si", 0.5343, 0.2698, 0.4363], ["Si", 0.2337, 0.6184, 0.4873], ["O", 0.4061, 0.823, 0.2886], ["Si", 0.8782, 0.0813, 0.5041], ["O", 0.5716, 0.2401, 0.259], ["O", 0.3679, 0.3111, 0.8068], ["O", 0.6481, 0.4299, 0.7915], ["O", 0.7675, 0.1341, 0.504], ["O", 0.3409, 0.6459, 0.4403], ["O", 0.5416, 0.5692, 0.8252], ["O", 0.8316, 0.4147, 0.5127], ["O", 0.2279, 0.3481, 0.3908], ["Si", 0.0599, 0.5848, 0.8342], ["O", 0.1353, 0.5759, 0.6732], ["O", 0.7733, 0.1202, 0.8156], ["Hf", 0.7661, 0.7415, 0.4619], ["O", 0.4213, 0.5832, 0.3352], ["Hf", 0.3209, 0.0227, 0.7169], ["O", 0.9152, 0.1649, 0.3483], ["Hf", 0.4302, 0.1877, 0.3169], ["Si", 0.5085, 0.4516, 0.5259], ["O", 0.3098, 0.5207, 0.7564], ["O", 0.1477, 0.6729, 0.241], ["Hf", 0.2226, 0.8182, 0.2972], ["Hf", 0.2585, 0.3213, 0.748], ["Hf", 0.2902, 0.677, 0.7282], ["O", 0.6111, 0.0373, 0.71], ["Hf", 0.0188, 0.0773, 0.3285], ["O", 0.996, 0.5599, 0.597], ["O", 0.4298, 0.0166, 0.7818], ["O", 0.8942, 0.7893, 0.3947], ["O", 0.5008, 0.8993, 0.6051], ["O", 0.9217, 0.3788, 0.3967], ["Hf", 0.9475, 0.37, 0.4732], ["O", 0.1306, 0.0578, 0.3833], ["O", 0.479, 0.9863, 0.5149], ["O", 0.9577, 0.7657, 0.5907], ["Hf", 0.2753, 0.8835, 0.8404], ["O", 0.0838, 0.4161, 0.3141], ["O", 0.1389, 0.9545, 0.67], ["O", 0.0965, 0.6174, 0.4645], ["Si", 0.2261, 0.0708, 0.4337], ["O", 0.5931, 0.8781, 0.3533], ["O", 0.3037, 0.2051, 0.6957], ["Si", 0.0674, 0.0361, 0.6946], ["O", 0.4639, 0.4615, 0.7088], ["O", 0.8892, 0.8714, 0.8075], ["O", 0.7317, 0.6726, 0.7319], ["Hf", 0.5885, 0.9802, 0.7898], ["O", 0.7277, 0.5383, 0.6151], ["O", 0.4654, 0.3901, 0.5857], ["Si", 0.3859, 0.8712, 0.5608], ["O", 0.941, 0.6707, 0.6922], ["O", 0.9447, 0.0992, 0.5632], ["O", 0.6164, 0.2016, 0.4605], ["O", 0.0394, 0.4417, 0.8563], ["O", 0.0236, 0.742, 0.3303], ["O", 0.6499, 0.3517, 0.6926], ["O", 0.5645, 0.1371, 0.347], ["O", 0.4574, 0.7768, 0.7832], ["O", 0.4661, 0.135, 0.6607], ["Si", 0.949, 0.1698, 0.6209], ["O", 0.4193, 0.362, 0.3089], ["Hf", 0.0599, 0.7458, 0.4199], ["O", 0.8192, 0.9313, 0.4808], ["O", 0.9954, 0.2111, 0.4695], ["O", 0.0534, 0.1453, 0.6572], ["Si", 0.9363, 0.316, 0.3391], ["O", 0.0144, 0.3341, 0.6141], ["Hf", 0.8012, 0.5072, 0.738], ["O", 0.9267, 0.5432, 0.7975], ["Si", 0.0015, 0.4564, 0.6431], ["O", 0.4615, 0.7129, 0.6843], ["O", 0.1929, 0.6793, 0.7956], ["O", 0.6538, 0.052, 0.2666], ["Hf", 0.5721, 0.5277, 0.3502], ["O", 0.2399, 0.7624, 0.372], ["O", 0.5295, 0.3643, 0.8882], ["O", 0.1074, 0.0964, 0.7558], ["O", 0.8698, 0.3839, 0.6824], ["Hf", 0.6706, 0.1988, 0.6579], ["O", 0.6084, 0.8048, 0.2498], ["O", 0.9153, 0.8934, 0.2951], ["Hf", 0.0839, 0.0037, 0.8339], ["O", 0.9091, 0.908, 0.6995], ["Si", 0.6588, 0.1866, 0.2927], ["O", 0.6146, 0.6498, 0.4125], ["O", 0.7951, 0.1047, 0.6422], ["O", 0.1765, 0.9241, 0.7819], ["O", 0.3186, 0.7176, 0.5354], ["O", 0.2833, 0.5318, 0.2415], ["O", 0.2529, 0.868, 0.5838], ["Hf", 0.4811, 0.3334, 0.6592], ["O", 0.5923, 0.3788, 0.3868], ["Hf", 0.4072, 0.7312, 0.3704], ["O", 0.4769, 0.9419, 0.8679], ["Si", 0.5744, 0.8991, 0.289], ["O", 0.1468, 0.4541, 0.5015], ["O", 0.7469, 0.6309, 0.3119], ["Hf", 0.2499, 0.3964, 0.3118], ["O", 0.6633, 0.586, 0.5184], ["Hf", 0.5195, 0.6378, 0.7544], ["Hf", 0.9719, 0.2523, 0.8264], ["Si", 0.5244, 0.4184, 0.8271], ["O", 0.1484, 0.2098, 0.2808], ["Si", 0.8882, 0.7613, 0.3288], ["O", 0.5088, 0.3346, 0.4888], ["H", 0.7016, 0.8322, 0.243], ["H", 0.3743, 0.6026, 0.233], ["H", 0.0523, 0.6126, 0.2362], ["H", 0.226, 0.5748, 0.2401], ["H", 0.5006, 0.9124, 0.9006], ["H", 0.8857, 0.7776, 0.8769], ["H", 0.4525, 0.2766, 0.8953], ["H", 0.0206, 0.7744, 0.8913]]}, "structure_after_r2scan": {"lattice_angstrom": [[11.424, 0.0, 0.0], [-5.712, 9.894, 0.0], [0.0, 0.0, 24.644]], "sites_fractional": [["W", 0.1128, 0.677, 0.0651], ["Se", 0.7781, 0.3448, 0.997], ["Se", 0.7786, 0.3427, 0.1332], ["W", 0.2785, 0.011, 0.0647], ["Se", 0.9446, 0.6757, 0.9986], ["Se", 0.9466, 0.6772, 0.1334], ["W", 0.1124, 0.1775, 0.0649], ["Se", 0.78, 0.8438, 0.9973], ["Se", 0.78, 0.8448, 0.1328], ["W", 0.2786, 0.5097, 0.0641], ["Se", 0.9457, 0.1773, 0.9967], ["Se", 0.9455, 0.1775, 0.1326], ["W", 0.4455, 0.8447, 0.0643], ["Se", 0.1118, 0.5107, 0.9966], ["Se", 0.1114, 0.5083, 0.1316], ["W", 0.4458, 0.3444, 0.0648], ["Se", 0.1116, 0.0108, 0.9974], ["Se", 0.113, 0.0116, 0.1332], ["W", 0.6133, 0.6778, 0.0652], ["Se", 0.279, 0.3432, 0.9964], ["Se", 0.2791, 0.3441, 0.1324], ["W", 0.7794, 0.0107, 0.0648], ["Se", 0.4465, 0.6774, 0.9967], ["Se", 0.4452, 0.6779, 0.1313], ["W", 0.6121, 0.1778, 0.0649], ["Se", 0.278, 0.844, 0.9968], ["Se", 0.2799, 0.8453, 0.1324], ["W", 0.7782, 0.5098, 0.066], ["Se", 0.445, 0.1769, 0.9972], ["Se", 0.445, 0.1773, 0.1326], ["W", 0.9464, 0.8444, 0.0655], ["Se", 0.6138, 0.512, 0.9977], ["Se", 0.6113, 0.5104, 0.1334], ["W", 0.9445, 0.3433, 0.0644], ["Se", 0.6132, 0.0116, 0.9971], ["Se", 0.6118, 0.0105, 0.1322], ["Hf", 0.8456, 0.5586, 0.5502], ["Hf", 0.8019, 0.7077, 0.6429], ["Si", 0.8087, 0.8264, 0.7503], ["O", 0.0485, 0.1461, 0.8574], ["Si", 0.6205, 0.1149, 0.5187], ["O", 0.2911, 0.0006, 0.2927], ["O", 0.9706, 0.8312, 0.8924], ["O", 0.6837, 0.8554, 0.745], ["O", 0.3983, 0.1571, 0.4119], ["O", 0.7066, 0.801, 0.6192], ["O", 0.2158, 0.1484, 0.4817], ["Hf", 0.6176, 0.884, 0.6586], ["Hf", 0.2176, 0.3189, 0.4667], ["Hf", 0.1038, 0.7516, 0.641], ["O", 0.0983, 0.7056, 0.8765], ["O", 0.2721, 0.8311, 0.6922], ["O", 0.8234, 0.3039, 0.2985], ["O", 0.0689, 0.2951, 0.7592], ["O", 0.4072, 0.4491, 0.483], ["O", 0.656, 0.2, 0.5752], ["O", 0.2293, 0.0001, 0.8787], ["O", 0.1968, 0.9134, 0.4475], ["O", 0.921, 0.675, 0.479], ["Si", 0.5513, 0.2646, 0.4403], ["Si", 0.2589, 0.6239, 0.4919], ["O", 0.4182, 0.8203, 0.2907], ["Si", 0.8763, 0.0754, 0.5052], ["O", 0.5726, 0.2345, 0.2596], ["O", 0.363, 0.306, 0.8047], ["O", 0.6431, 0.4225, 0.7914], ["O", 0.7318, 0.0667, 0.5106], ["O", 0.3734, 0.6676, 0.4468], ["O", 0.5361, 0.5633, 0.8228], ["O", 0.8464, 0.4075, 0.5095], ["O", 0.213, 0.3391, 0.39], ["Si", 0.0576, 0.5812, 0.8333], ["O", 0.1292, 0.5723, 0.6747], ["O", 0.7713, 0.116, 0.8135], ["Hf", 0.7865, 0.7429, 0.4631], ["O", 0.4285, 0.5777, 0.3416], ["Hf", 0.3194, 0.0192, 0.7153], ["O", 0.9272, 0.1688, 0.3468], ["Hf", 0.4318, 0.1804, 0.3173], ["Si", 0.5159, 0.4411, 0.5227], ["O", 0.3065, 0.5142, 0.7519], ["O", 0.1618, 0.6626, 0.2414], ["Hf", 0.2323, 0.8082, 0.2969], ["Hf", 0.2549, 0.3147, 0.7453], ["Hf", 0.29, 0.6751, 0.7278], ["O", 0.6097, 0.0326, 0.7098], ["Hf", 0.032, 0.0799, 0.3291], ["O", 0.9908, 0.5493, 0.5977], ["O", 0.427, 0.0112, 0.7795], ["O", 0.9131, 0.7878, 0.3963], ["O", 0.5024, 0.9117, 0.6082], ["O", 0.9435, 0.3939, 0.3924], ["Hf", 0.9806, 0.398, 0.469], ["O", 0.1504, 0.0609, 0.3812], ["O", 0.4644, 0.9867, 0.5175], ["O", 0.9462, 0.7505, 0.5885], ["Hf", 0.2725, 0.8796, 0.84], ["O", 0.0942, 0.4142, 0.3084], ["O", 0.1347, 0.9475, 0.6688], ["O", 0.1194, 0.6177, 0.4666], ["Si", 0.2382, 0.0676, 0.4336], ["O", 0.6071, 0.8813, 0.3548], ["O", 0.3055, 0.2011, 0.6941], ["Si", 0.0615, 0.0266, 0.6937], ["O", 0.4635, 0.4568, 0.7052], ["O", 0.8871, 0.8634, 0.805], ["O", 0.726, 0.6639, 0.7299], ["Hf", 0.5855, 0.9754, 0.7896], ["O", 0.7187, 0.5231, 0.6135], ["O", 0.4557, 0.3955, 0.5828], ["Si", 0.3831, 0.8727, 0.5646], ["O", 0.9319, 0.6632, 0.6904], ["O", 0.9514, 0.1016, 0.5631], ["O", 0.631, 0.1886, 0.4597], ["O", 0.0369, 0.4376, 0.8547], ["O", 0.0346, 0.7372, 0.3301], ["O", 0.6433, 0.3433, 0.6919], ["O", 0.5755, 0.146, 0.3489], ["O", 0.4557, 0.7716, 0.7812], ["O", 0.463, 0.1288, 0.6569], ["Si", 0.9493, 0.1663, 0.6212], ["O", 0.4288, 0.3585, 0.3165], ["Hf", 0.072, 0.7392, 0.4189], ["O", 0.8529, 0.9356, 0.4791], ["O", 0.9843, 0.2173, 0.4723], ["O", 0.053, 0.1402, 0.6574], ["Si", 0.9484, 0.3197, 0.3361], ["O", 0.0172, 0.3311, 0.6162], ["Hf", 0.7949, 0.4992, 0.7377], ["O", 0.9263, 0.5413, 0.7952], ["Si", 0.9983, 0.4495, 0.6448], ["O", 0.4599, 0.7106, 0.6822], ["O", 0.1927, 0.6749, 0.7954], ["O", 0.6607, 0.0526, 0.2687], ["Hf", 0.5846, 0.5268, 0.3561], ["O", 0.2466, 0.7493, 0.3722], ["O", 0.5235, 0.3613, 0.8878], ["O", 0.1054, 0.0895, 0.7541], ["O", 0.8649, 0.3759, 0.6829], ["Hf", 0.6663, 0.1906, 0.6569], ["O", 0.62, 0.8042, 0.2521], ["O", 0.9275, 0.8933, 0.298], ["Hf", 0.0806, 0.9985, 0.8331], ["O", 0.9039, 0.8988, 0.697], ["Si", 0.666, 0.1885, 0.2934], ["O", 0.6359, 0.6637, 0.4133], ["O", 0.7954, 0.0989, 0.6423], ["O", 0.1749, 0.9196, 0.7809], ["O", 0.3299, 0.7166, 0.5431], ["O", 0.3036, 0.5342, 0.2423], ["O", 0.2424, 0.8576, 0.5838], ["Hf", 0.4795, 0.3295, 0.6553], ["O", 0.6115, 0.3891, 0.3972], ["Hf", 0.4235, 0.7337, 0.3734], ["O", 0.4738, 0.9358, 0.8663], ["Si", 0.5863, 0.8997, 0.2904], ["O", 0.1757, 0.4589, 0.5034], ["O", 0.7576, 0.6276, 0.316], ["Hf", 0.2611, 0.3967, 0.3113], ["O", 0.6705, 0.5775, 0.5157], ["Hf", 0.5164, 0.6306, 0.7519], ["Hf", 0.9693, 0.2478, 0.8252], ["Si", 0.5187, 0.4123, 0.8264], ["O", 0.1651, 0.2081, 0.2815], ["Si", 0.901, 0.7595, 0.3302], ["O", 0.5298, 0.3162, 0.4983], ["H", 0.7115, 0.8338, 0.2408], ["H", 0.3934, 0.6033, 0.2311], ["H", 0.0691, 0.5955, 0.2344], ["H", 0.2444, 0.5759, 0.2395], ["H", 0.5065, 0.9346, 0.9023], ["H", 0.8797, 0.776, 0.8787], ["H", 0.4458, 0.275, 0.8964], ["H", 0.0145, 0.7718, 0.8916]]}, "definitions": "The barrier for holes is the channel's valence edge less the insulator's, and that for electrons is the insulator's conduction edge less the channel's. By our own rule, the glass's valence edge passes over one filled level for every 20 anions, which in oxides usually puts it 0.2 to 0.7 eV under the highest, and with nitrogen can put it further. Its conduction edge passes over up to as many empty levels that are spread over fewer than ten atoms.", "run_times": ["r²SCAN and HSE06 on the channel in our DFT code, 2 runs (3 to 12 atoms): 24 to 45 s each on 16 vCPUs (AMD EPYC, Intel Xeon).", "melt, quench and vibrations of the glass with PET-MAD, 6 runs (105 atoms): 1,187 to 1,259 s each on 4 vCPUs (Intel Xeon).", "r²SCAN relaxation of the glass in our DFT code, 6 runs (105 atoms): 178 to 429 s each on 16 vCPUs (AMD EPYC, Intel Xeon).", "levels of the glass in our DFT code, once with HSE06 and twice with dielectric-dependent PBE0, 6 runs (105 atoms): 356 to 573 s each on 16 vCPUs (AMD EPYC, Intel Xeon).", "melt and quench of the film with PET-MAD, 16 runs (138 atoms): 2,014 to 2,903 s each on 4 vCPUs (AMD EPYC).", "relaxation of the sheet on the film with PET-MAD and D3, 16 runs (174 atoms): 457 to 804 s each on 4 vCPUs (AMD EPYC).", "r²SCAN+rVV10 relaxation of the stack in our DFT code, 16 runs (174 atoms): 129 to 276 s each on 16 vCPUs (AMD EPYC, Intel Xeon)."]}